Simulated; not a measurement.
{"material": "amorphous TiO₂", "defect": "Cd in place of Ti", "method": "These results are calculated by density functional theory, in the hybrid HSE06 unless a key names another functional. The film is modelled by 6 periodic cells, with no surface, which were chosen from 8 for a low energy and a wide gap. First the learned potential PET-MAD-S 1.6 quenched them from the melt at about 50 K/ps, with springs to keep hot anions from pairing. r²SCAN then aged each by keeping whichever of over 100 local disturbances lowered it, and r²SCAN+rVV10 relaxed it to zero stress. Plain r²SCAN then relaxed its atoms once more. Each site is a random Ti atom of a cell. The film only relaxes about the defect, and isn't melted or annealed with it, so an impurity that was there during growth may be bonded otherwise. Our plane-wave PAW DFT code relaxed each charge at fixed volume and spin, first in r²SCAN (500 eV) from distorted starts and from the neighbouring charges' structures, and then in HSE06 (450 eV) from the best of those, at Γ. Spin–orbit coupling and zero-point motion are left out. Charged cells have Kumagai and Oba's correction, and vertical levels that of Gake et al., both in our own code, with the film's dielectric constants from perturbation theory in r²SCAN, at Γ in one to three of its cells.", "known_error": "In our tests, mostly on vacancies, H and main-group guests in oxides and nitrides, a site's thermodynamic level in HSE06 moved by 0.05 eV in VASP at the same structures (root mean square), by 0.2 in a cell four times as large, and by 0.2 with 60% more starts, which moved a mean of six sites by 0.1. Most hardly moved, and a few by 1 eV or more. Those starts moved HSE06's vertical levels by 0.4 eV, and formation energies in both HSE06 and r²SCAN by 0.2, apart from two sites in Si₃N₄. Where we compared them, HSE06's gaps of such cells lay from about 1.5 eV under measured ones (SiO₂ and AlN) to about 1 over (Nb₂O₅), so whether a level near an edge is in a real film's gap isn't settled.", "check_against_measurements": "In HSE06, eleven vertical levels in amorphous oxides were 0.9 eV from measured absorption, photoemission and detrapping energies (root mean square), which misses our bar of 0.6, though an absorption also has the attraction that these leave out. The error in a change was 1.2 eV, against 2.1 for predicting none. HSE06's thermodynamic levels in two silicate glasses failed against redox potentials in melts: under 80% of pairs were in order, and changes were worse than predicting none. A melt compensates each charge and these cells don't, and the errors follow the defect's charge, by about 1 eV for each unit.", "definitions": "A level is the Fermi level at which two relaxed charges are equal in energy, whatever barrier lies between them. A vertical level keeps the atoms of its first charge, and has no attraction between electron and hole. Each method's edges are its own highest filled and lowest empty levels of the same cell with nothing added. They can be tail states, and they and the film's own traps can lie on the miscoordinated atoms that a fast quench leaves. U is the level at which a charge gains an electron less that at which it loses one. It is given only at sites where every carrier is on or beside the defect, and the spin on the Cd changes in both steps with no bond between anions made or broken, so its mean needn't be the difference of the mean levels. A carrier counts as spread if under about half of it lies in a sphere of 15 atoms' volume. So small a cell can't hold a shallow, hydrogen-like state. A state with no unpaired electron is spin-restricted. Each method has its own state of each charge, which is the lowest that it found, except that one with a spread carrier has to be 0.7 eV lower to count, and one with a carrier trapped elsewhere 0.5 eV. Charges that weren't tried can be lower, as the film itself can trap further carriers. A bond is any contact within 0.45 Å of the covalent radii's sum that no third atom bridges at over 80°. Formation energies have the Fermi level at the method's own valence edge, and exchange atoms with hcp Cd and ω-Ti. They leave out what the glass itself gained, where undoing the defect shows a gain. If the Cd held all the change, its formal valence would be the charge plus 4. An atom's spin or share is that in its Voronoi cell.", "charges_tried": ["0", "−1", "−2"], "site": "5 of 6", "place_angstrom": [4.5, 9.42, 2.48], "bonds_of_the_Ti_that_was_there_in_r2scan": "O at 1.84, O at 1.88, O at 1.90, O at 1.93, O at 2.04 Å", "the_host_cells_atoms_by_number_of_bonds_in_r2scan": {"O": {"2": 16, "3": 49, "4": 7}, "Ti": {"5": 12, "6": 21, "7": 3}}, "structure_before_relaxing_made_from_the_r2scan_host": {"lattice_angstrom": [[10.598, 0.088, -0.123], [0.089, 10.547, -0.091], [-0.128, -0.089, 11.126]], "positions_angstrom": {"O1": [3.13, 9.48, 5.54], "O2": [3.75, 8.34, 9.42], "O3": [0.63, 1.91, 8.08], "O4": [7.34, 2.26, 3.4], "O5": [7.53, 2.37, 9.15], "O6": [6.27, 10.16, 5.37], "O7": [8.81, 9.53, 0.02], "O8": [8.12, 7.13, 4.63], "O9": [8.92, 0.26, 5.01], "O10": [9.63, 1.46, 10.42], "O11": [5.44, 4.07, 9.72], "O12": [1.95, 5.38, 2.14], "O13": [6.67, 7.08, 6.96], "O14": [5.39, 8.2, 3.67], "O15": [3.64, 4.04, 0.66], "O16": [0.79, 0.66, 3.8], "O17": [9.02, 5.43, 6.49], "O18": [6.1, 1.52, 6.97], "O19": [10.34, 7.64, 5.94], "O20": [7.91, 5.31, 10.35], "O21": [2.17, 3.1, 3.22], "O22": [5.11, 6.12, 11.08], "O23": [2.23, 6.89, 5.01], "O24": [5.13, 3.42, 3.04], "O25": [3.52, 4.98, 4.67], "O26": [7.21, 5.79, 2.03], "O27": [8.35, 9.03, 6.47], "O28": [0.64, 10.0, 6.58], "O29": [6.01, 10.56, 2.42], "O30": [3.5, 0.93, 7.66], "O31": [9.66, 4.08, 8.82], "O32": [0.9, 4.98, 6.38], "O33": [2.56, 6.31, 10.87], "O34": [4.18, 6.16, 2.51], "O35": [1.37, 2.35, 0.89], "O36": [4.38, 1.67, 1.07], "O37": [5.25, 1.43, 9.38], "O38": [9.12, 7.21, 8.45], "O39": [0.69, 5.95, 9.11], "O40": [3.6, 5.98, 8.48], "O41": [7.16, 1.04, 0.64], "O42": [3.0, 0.09, 2.86], "O43": [9.89, 7.13, 0.0], "O44": [0.43, 8.78, 4.14], "O45": [6.05, 5.76, 4.3], "O46": [0.76, 10.27, 1.14], "O47": [2.78, 3.23, 9.5], "O48": [1.81, 7.35, 7.38], "O49": [5.58, 9.85, 10.35], "O50": [8.08, 4.43, 4.51], "O51": [7.53, 10.13, 8.44], "O52": [6.28, 7.63, 9.26], "O53": [3.29, 3.84, 7.0], "O54": [4.33, 6.8, 6.23], "O55": [10.52, 4.6, 0.42], "O56": [8.95, 1.49, 7.19], "O57": [2.75, 0.55, 10.2], "O58": [6.61, 8.27, 1.22], "O59": [4.0, 8.55, 0.94], "O60": [9.91, 2.73, 2.27], "O61": [2.97, 8.24, 3.13], "O62": [1.12, 8.0, 1.58], "O63": [0.93, 8.61, 9.83], "O64": [8.27, 8.79, 3.0], "O65": [1.73, 1.91, 5.9], "O66": [6.5, 4.29, 7.0], "O67": [9.08, 0.44, 2.24], "O68": [4.9, 9.3, 7.54], "O69": [9.97, 2.68, 5.0], "O70": [6.81, 3.5, 1.24], "O71": [4.1, 1.34, 4.84], "O72": [-0.13, 4.94, 3.57], "Ti73": [7.53, 0.26, 6.55], "Ti74": [-0.62, 4.42, 5.19], "Ti75": [2.81, 5.58, 6.51], "Ti76": [0.62, 4.04, 2.14], "Ti77": [2.39, 1.54, 4.17], "Ti78": [2.83, 2.16, 11.14], "Ti79": [10.36, 1.41, 0.96], "Ti80": [6.63, 4.93, 0.08], "Ti81": [4.56, 0.14, 6.1], "Ti82": [7.0, 7.32, 3.13], "Ti83": [5.91, 1.85, 1.92], "Ti84": [4.88, 7.5, 7.9], "Ti85": [9.0, 1.65, 3.63], "Ti86": [9.2, 8.66, 4.8], "Ti87": [9.77, 5.48, 10.18], "Ti88": [9.52, 2.36, 8.8], "Ti89": [4.16, 10.36, 9.14], "Ti90": [2.43, 2.4, 7.66], "Ti91": [1.58, 8.54, 5.8], "Ti92": [3.72, 4.79, 10.17], "Ti93": [6.8, 0.66, 9.95], "Ti94": [6.84, 4.29, 3.14], "Ti95": [7.78, 9.87, 1.47], "Ti96": [1.46, 9.57, 2.8], "Ti97": [2.67, 6.98, 1.54], "Ti98": [10.57, 8.75, 0.02], "Ti99": [10.46, 6.39, 7.28], "Ti100": [7.19, 5.58, 5.88], "Ti101": [0.01, 1.09, 6.36], "Ti102": [2.07, 7.3, 9.3], "Ti103": [7.72, 8.19, 8.07], "Ti104": [3.97, 6.92, 4.31], "Ti105": [6.11, 2.94, 8.19], "Ti106": [3.55, 4.41, 2.94], "Ti107": [5.35, 7.99, 10.91], "Cd108": [4.5, 9.42, 2.48]}}, "gap_in_hse06_ev": 4.22, "gap_in_r2scan_ev": 2.98, "levels": [{"charges": "0/−1", "above_valence_edge_in_hse06_ev": 2.4, "below_conduction_edge_in_hse06_ev": 1.81, "above_valence_edge_in_r2scan_ev": 1.73, "notes_on_hse06": ["Here a carrier lies mainly on the film's atoms beyond the defect's first neighbours at charge −1, in a trap that the film has anyway or that the defect made."]}, {"charges": "−1/−2", "above_valence_edge_in_hse06_ev": 1.25, "below_conduction_edge_in_hse06_ev": 2.96, "above_valence_edge_in_r2scan_ev": 0.52, "notes_on_hse06": ["Here a carrier lies mainly on the film's atoms beyond the defect's first neighbours at charge −1, in a trap that the film has anyway or that the defect made."]}, {"charges": "0/−2", "above_valence_edge_in_hse06_ev": 1.83, "below_conduction_edge_in_hse06_ev": 2.39, "above_valence_edge_in_r2scan_ev": 1.12}], "states_in_hse06": [{"charge": "0", "unpaired_electrons": 0, "carriers": "on or beside the defect", "lowest_of_the_charges_tried_at_fermi_levels": "below 1.83 eV", "formation_energy_in_r2scan_ev": 7.36, "bonds_of_the_added_Cd": "O at 2.14, O at 2.14, O at 2.23, O at 2.31, O at 2.54 Å", "new_bonds_between_anions": ["O23–O61 at 1.41 Å"], "other_minima": [{"uncorrected_energy_over_this_in_hse06_ev": 0.69, "unpaired_electrons": 0}, {"uncorrected_energy_over_this_in_hse06_ev": 0.93, "unpaired_electrons": 0, "carriers": "some trapped elsewhere in the film"}], "unpaired_electrons_tried_in_either_method": [0, 2], "starts": {"HSE06": 3, "r²SCAN": 16}, "largest_force_ev_per_angstrom": 0.048, "relaxed_positions_of_atoms_that_moved_over_0.15_angstrom": {"O4": [7.48, 2.38, 3.32], "O9": [8.77, 0.28, 4.97], "O14": [5.54, 8.03, 3.73], "O16": [0.52, 0.85, 4.16], "O23": [2.31, 7.24, 4.54], "O29": [6.43, 10.71, 2.47], "O36": [4.41, 1.56, 1.19], "O41": [7.3, 1.04, 0.55], "O42": [2.47, 0.09, 2.98], "O43": [10.07, 7.12, -0.02], "O45": [6.0, 5.62, 4.41], "O46": [0.76, 10.4, 0.91], "O53": [3.41, 3.73, 7.12], "O59": [3.99, 8.34, 1.08], "O61": [2.94, 7.93, 3.48], "O62": [1.21, 8.18, 1.63], "O67": [9.34, 0.36, 2.27], "O71": [4.02, 1.22, 4.75], "Ti75": [2.89, 5.3, 6.48], "Ti79": [10.36, 1.52, 0.82], "Ti90": [2.4, 2.33, 7.81], "Ti96": [0.94, 9.9, 2.77], "Ti104": [4.27, 6.75, 4.34], "Ti107": [5.27, 8.03, 11.04], "Cd108": [4.53, 9.79, 2.81]}}, {"charge": "−1", "unpaired_electrons": 1, "carriers": "some trapped elsewhere in the film", "formation_energy_in_r2scan_ev": 9.08, "correction_included_in_hse06_ev": -0.04, "bonds_of_the_added_Cd": "O at 2.12, O at 2.14, O at 2.28, O at 2.31, O at 2.39 Å", "atoms_with_most_spin": [{"atom": "O6", "spin": 0.9, "from_the_added_atom_angstrom": 3.3, "bonds": "Ti at 1.98, Ti at 2.07 Å"}], "other_minima": [{"uncorrected_energy_over_this_in_hse06_ev": 0.16, "unpaired_electrons": 1}, {"uncorrected_energy_over_this_in_hse06_ev": 0.64, "unpaired_electrons": 1, "carriers": "on or beside the defect"}], "unpaired_electrons_tried_in_either_method": [1], "starts": {"HSE06": 4, "r²SCAN": 11}, "largest_force_ev_per_angstrom": 0.017, "relaxed_positions_of_atoms_that_moved_over_0.15_angstrom": {"O1": [3.07, 9.3, 5.51], "O2": [3.62, 8.41, 9.19], "O4": [7.51, 2.42, 3.34], "O6": [6.19, 10.28, 5.28], "O14": [5.42, 8.12, 3.83], "O16": [0.58, 0.74, 4.22], "O18": [6.34, 1.63, 6.89], "O27": [8.07, 9.04, 6.35], "O29": [6.41, 10.78, 2.52], "O35": [1.5, 2.26, 0.85], "O38": [9.05, 7.35, 8.39], "O42": [2.57, 0.16, 2.88], "O56": [9.1, 1.37, 7.22], "O59": [3.93, 8.37, 0.77], "O60": [10.11, 2.65, 2.33], "O68": [5.05, 9.29, 7.44], "O69": [9.88, 2.76, 5.11], "O71": [3.99, 1.15, 4.81], "Ti73": [7.62, 0.36, 6.63], "Ti81": [4.26, -0.09, 6.09], "Ti83": [6.05, 1.89, 1.89], "Ti91": [1.39, 8.39, 5.8], "Ti96": [1.39, 9.38, 2.77], "Ti101": [0.12, 1.04, 6.23], "Cd108": [4.56, 9.75, 2.5]}}, {"charge": "−2", "unpaired_electrons": 0, "lowest_of_the_charges_tried_at_fermi_levels": "above 1.83 eV", "formation_energy_in_r2scan_ev": 9.6, "correction_included_in_hse06_ev": -0.06, "bonds_of_the_added_Cd": "O at 2.13, O at 2.15, O at 2.27, O at 2.31, O at 2.44 Å", "unpaired_electrons_tried_in_either_method": [0, 2], "starts": {"HSE06": 3, "r²SCAN": 10}, "largest_force_ev_per_angstrom": 0.023, "relaxed_positions_of_atoms_that_moved_over_0.15_angstrom": {"O1": [3.12, 9.28, 5.47], "O4": [7.54, 2.46, 3.33], "O6": [6.16, 10.22, 5.47], "O9": [8.75, 0.27, 4.96], "O16": [0.48, 0.84, 4.29], "O18": [6.37, 1.75, 6.91], "O29": [6.43, 10.79, 2.55], "O35": [1.52, 2.21, 0.84], "O36": [4.45, 1.54, 1.17], "O38": [9.1, 7.35, 8.41], "O42": [2.48, 0.14, 2.9], "O46": [0.68, 10.13, 1.13], "O56": [9.09, 1.35, 7.23], "O59": [3.94, 8.39, 0.82], "O60": [10.13, 2.64, 2.31], "O61": [2.87, 8.11, 3.08], "O62": [1.15, 7.85, 1.45], "O69": [9.82, 2.8, 5.15], "O71": [3.93, 1.16, 4.76], "Ti77": [2.22, 1.52, 4.18], "Ti78": [2.98, 2.11, 11.18], "Ti81": [4.36, -0.05, 6.04], "Ti83": [6.07, 1.89, 1.9], "Ti96": [1.4, 9.27, 2.71], "Cd108": [4.53, 9.82, 2.55]}}]}